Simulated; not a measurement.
{"formula": "Ba4UTi3O12", "space_group": "I4/mmm", "property": "magnetic ground state among collinear orders", "method": {"name": "r²SCAN+U (U = 1 eV on uranium and 1.4 eV on Ti)", "program": "dft", "known_error": "On oxides and halides of Ce and uranium we have tested it on only two measured magnets, which are too few to give its error."}, "notes": ["The moments are spins alone, and a site's is that within a sphere whose radius is about 0.4 of its atom's shortest bond.", "A label such as Ti2 counts that element's sites, in the structure's order.", "The values with spin–orbit coupling rest on a further run, with no atom moved and the spins started along c. All the others leave it out. A small change in an actinide's spin doesn't show that the coupling matters little.", "The moments on uranium are the spins alone, without the orbital moment, which opposes the spin and is usually as large or larger. The real moments on uranium, and their order, may be quite different, or they may vanish.", "In our tests on oxides, the gap in r²SCAN with a U missed measured ones by 0.5 eV on average, and was about as often too wide as too narrow.", "With a U, an order of the d orbitals can distort a crystal far more than it really does."], "caution": "Some of these results are doubtful; see the notes after them.", "structure": {"cell": {"a": 8.251, "c": 8.175}, "sites": [["Ba", "8f", 0.25, 0.25, 0.25], ["U", "2a", 0, 0, 0], ["Ti", "2b", 0, 0, 0.5], ["Ti", "4c", 0, 0.5, 0], ["O", "4d", 0, 0.5, 0.25], ["O", "4e", 0, 0, 0.2598], ["O", "8i", 0.2572, 0, 0], ["O", "8j", 0.2389, 0.5, 0]], "relaxed_in": "r²SCAN+U (U = 1 eV on uranium and 1.4 eV on Ti)", "starting_structure": "a calculated one from the Alexandria database"}, "values": {"magnetic_order": "antiferromagnetic", "kind_of_order_is_decided_in_this_method": true, "net_moment_μB_per_formula_unit": 0.0, "site_moments_μB": {"U": [0.88, -0.88], "Ti2": [0.05, -0.05], "Ti1": [0.61, -0.61]}, "with_spin_orbit": {"sizes_of_spin_moments_μB": {"U": 0.83, "Ti": {"from": 0.06, "to": 0.6}}}, "without_it_on_the_same_k_points": {"sizes_of_spin_moments_μB": {"U": 0.88, "Ti": {"from": 0.06, "to": 0.6}}}, "list_of_orders": [{"order": "the ground state's order (spins opposed in all of the Ti1–U pairs at 4.09 Å and none at 5.83 Å)", "energy_meV_per_magnetic_atom": -1.6}, {"order": "parallel spins", "energy_meV_per_magnetic_atom": 0}, {"order": "spins opposed in all of the Ti1–U pairs at 4.09 Å and half at 5.83 Å", "energy_meV_per_magnetic_atom": 0.6}, {"order": "spins opposed in half of the Ti1–U pairs at 4.09 Å and half at 5.83 Å", "energy_meV_per_magnetic_atom": 1.2}]}, "ground_state": {"method": "r²SCAN+U", "program": "dft", "energy_above_hull_meV_per_atom": 30}, "notes_on_the_results": {"notes": ["By their coarse meshes of k-points, the list's energies can be several meV off.", "The crystal's relaxation began in space group Im-3m with 20 atoms in the primitive cell, and didn't keep that symmetry.", "Spins are opposed in all of the Ti1–U pairs at 4.09 Å and in none at 5.83 Å. The spins form alternating (001) layers, 4.1 Å apart. In the usual cubic axes of the undistorted crystal, they are (100) layers. The pairs that O bridges at over 140° are Ti–O–U at 4.09 Å (180°), all opposed.", "This is the lowest state found from eight collinear starts. The list's distances and energies, per magnetic atom, are from rougher runs with fewer k-points, on the structure relaxed from parallel spins. With the full k-points, and relaxed only where that promised a gain, this state lies 1.7 meV per magnetic atom below parallel spins. Relaxing this order promised next to no gain, so its structure is the one to which the parallel start relaxed. The list leaves out further states, from +1.9 up. The atoms that count as magnetic here are all of the U and 1/3 of the Ti.", "The electrons with a U may settle in several states, and this is the lowest that a search found in this cell. The orbitals with a U have less symmetry than the starting structure, and the atoms were free to follow. A run that starts from free atoms' orbitals, with high parallel spins, ends instead in a metal. That lies 3 meV per atom above the lowest state that a search of the orbitals finds, with both on a starting guess that a learned potential had relaxed and DFT hadn't."]}}